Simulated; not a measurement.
{"formula": "NaGe2VO6", "space_group": "C2/c", "property": "phonon spectrum", "method": {"name": "harmonic phonons by finite displacements in r²SCAN+U", "program": "The DFT code for the forces and phonopy 4.13 for the interpolation, with our own scripts for the force constants and sums", "known_error": "In our tests of r²SCAN on magnetic insulators, mostly with a U, the highest optical frequency at Γ, without any longitudinal shift, was typically 1% from the measured one and at worst 35% (17 crystals), and the entropy, which lacks the spins' part, up to 22% too low (4)."}, "notes": ["The force constants are from frozen waves at 6 distinct wavevectors, on a superlattice that is at least 10 Å across.", "The LO–TO splitting is from Born charges and ε∞ found by perturbation theory with PBEsol+U, on the crystal as relaxed in PBEsol+U, with a U of 2.4 eV on V, so the longitudinal modes and the highest frequency are less sure than the rest.", "The optical frequencies at Γ are without the shift of the longitudinal modes.", "The sums over the modes are given whether or not the crystal survives to each temperature, and leave out anharmonicity, thermal expansion and the spins' part.", "An instability between the calculated wavevectors could be missed, as could a weak one to a uniform strain.", "The Debye temperature is that of a Debye spectrum with the same mean frequency, and can lie far from the usual one, which rests on the sound waves.", "The dispersion's lines are in the reciprocal axes of the conventional cell, and run from Γ up to the wave that doubles the primitive cell. A point with * is interpolated, which is least sure for the lowest branches, and can make a real mode imaginary. At ζ = 0 the longitudinal modes have their shift for that direction.", "Wavevectors q are in the reciprocal axes of the conventional cell.", "The remaining notes are on the crystal's structure and ground state.", "In our tests on oxides, the gap in r²SCAN with a U missed measured ones by 0.5 eV on average, and was about as often too wide as too narrow.", "r²SCAN+U can choose the wrong magnetic order, or give one to a crystal that really has none."], "values": {"has_imaginary_modes": false, "highest_frequency_cm-1": 924, "optical_frequencies_at_gamma_cm-1": [87, 102, 126, 126, 143, 145, 157, 157, 162, 181, 184, 195, 210, 210, 224, 232, 233, 233, 234, 245, 250, 256, 280, 287, 294, 304, 308, 310, 345, 354, 367, 378, 391, 411, 412, 431, 440, 445, 454, 465, 479, 506, 509, 533, 545, 729, 739, 749, 772, 773, 790, 796, 813, 822, 860, 903, 907], "highest_longitudinal_frequency_at_gamma_cm-1": 923, "frequencies_at_zone_boundary_cm-1": {"q = (1/2, 1/2, 0)": [65, 71, 78, 95, 114, 128, 134, 140, 143, 157, 165, 182, 186, 196, 196, 206, 206, 220, 221, 232, 235, 239, 254, 261, 274, 279, 280, 284, 306, 313, 319, 335, 366, 370, 374, 376, 409, 416, 436, 442, 444, 456, 471, 500, 513, 519, 529, 557, 739, 746, 758, 771, 782, 791, 794, 820, 855, 897, 910, 913], "q = (1, 0, 0)": [68, 86, 88, 88, 107, 134, 145, 150, 159, 175, 181, 186, 194, 198, 200, 208, 210, 228, 234, 239, 240, 246, 249, 250, 256, 257, 282, 293, 312, 313, 330, 335, 350, 357, 376, 384, 390, 415, 425, 436, 442, 448, 484, 498, 518, 526, 526, 560, 739, 745, 758, 770, 791, 793, 817, 819, 825, 904, 914, 916], "q = (1/2, 1/2, 1/2)": [83, 102, 109, 117, 129, 132, 138, 154, 165, 167, 186, 189, 189, 193, 204, 215, 216, 219, 223, 223, 232, 240, 244, 251, 256, 269, 284, 290, 293, 311, 313, 322, 353, 356, 389, 392, 395, 410, 428, 437, 454, 465, 474, 502, 512, 535, 539, 544, 738, 741, 758, 762, 772, 779, 830, 837, 882, 884, 894, 900], "q = (0, 0, 1/2)": [88, 88, 112, 112, 123, 123, 133, 133, 167, 167, 179, 179, 187, 187, 200, 200, 204, 204, 230, 230, 232, 232, 244, 244, 261, 261, 290, 290, 294, 294, 334, 334, 365, 365, 382, 382, 408, 408, 425, 425, 464, 464, 506, 506, 517, 517, 538, 538, 739, 739, 759, 759, 778, 778, 824, 824, 880, 880, 898, 898], "q = (1, 0, 1/2)": [105, 105, 125, 125, 145, 145, 156, 156, 174, 174, 180, 180, 188, 188, 208, 208, 210, 210, 222, 222, 232, 232, 264, 264, 274, 274, 282, 282, 302, 302, 327, 327, 351, 351, 389, 389, 396, 396, 428, 428, 454, 454, 492, 492, 505, 505, 556, 556, 740, 740, 759, 759, 776, 776, 842, 842, 887, 887, 895, 895]}, "dispersion_cm-1": {"(ζ, 0, 0)": {"ζ = 0": [0, 0, 0, 87, 102, 125, 126, 143, 148, 157, 157, 162, 181, 184, 195, 210, 221, 231, 232, 233, 234, 245, 250, 256, 258, 280, 287, 294, 304, 310, 312, 345, 354, 378, 378, 391, 411, 412, 436, 440, 454, 460, 465, 479, 509, 527, 533, 545, 739, 749, 772, 773, 790, 796, 803, 813, 860, 861, 903, 907], "ζ = 1/2*": [48, 63, 81, 101, 112, 114, 136, 138, 152, 158, 165, 183, 186, 190, 197, 213, 218, 221, 229, 231, 234, 249, 256, 259, 265, 276, 280, 291, 294, 313, 316, 342, 362, 368, 381, 382, 401, 417, 435, 439, 444, 448, 474, 491, 516, 523, 530, 553, 739, 745, 765, 772, 791, 795, 810, 818, 832, 897, 903, 912], "ζ = 1": [68, 86, 88, 88, 107, 134, 145, 150, 159, 175, 181, 186, 194, 198, 200, 208, 210, 228, 234, 239, 240, 246, 249, 250, 256, 257, 282, 293, 312, 313, 330, 335, 350, 357, 376, 384, 390, 415, 425, 436, 442, 448, 484, 498, 518, 526, 526, 560, 739, 745, 758, 770, 791, 793, 817, 819, 825, 904, 914, 916]}, "(0, ζ, 0)": {"ζ = 0": [0, 0, 0, 87, 102, 125, 126, 143, 145, 157, 161, 162, 181, 184, 202, 210, 210, 224, 232, 233, 234, 240, 246, 250, 256, 280, 287, 294, 304, 308, 310, 354, 360, 367, 390, 391, 412, 431, 436, 440, 445, 454, 465, 505, 506, 533, 535, 545, 729, 739, 749, 772, 773, 790, 796, 822, 860, 887, 907, 923], "ζ = 1/2*": [50, 78, 88, 101, 103, 128, 136, 138, 150, 153, 161, 179, 187, 199, 200, 210, 212, 217, 218, 219, 240, 242, 244, 253, 268, 279, 294, 299, 300, 308, 323, 337, 354, 365, 376, 387, 401, 425, 430, 438, 448, 456, 469, 503, 514, 525, 530, 559, 736, 741, 747, 776, 785, 791, 794, 824, 847, 898, 906, 924], "ζ = 1": [68, 86, 88, 88, 107, 134, 145, 150, 159, 175, 181, 186, 194, 198, 200, 208, 210, 228, 234, 239, 240, 246, 249, 250, 256, 257, 282, 293, 312, 313, 330, 335, 350, 357, 376, 384, 390, 415, 425, 436, 442, 448, 484, 498, 518, 526, 526, 560, 739, 745, 758, 770, 791, 793, 817, 819, 825, 904, 914, 916]}, "(0, 0, ζ)": {"ζ = 0": [0, 0, 0, 87, 102, 126, 126, 143, 146, 157, 157, 162, 181, 184, 195, 210, 213, 231, 232, 233, 234, 237, 245, 250, 256, 280, 287, 294, 304, 310, 320, 345, 354, 373, 378, 391, 411, 412, 440, 442, 454, 465, 479, 505, 509, 517, 533, 545, 733, 739, 749, 772, 773, 796, 813, 818, 860, 874, 903, 907], "ζ = 1/4*": [50, 51, 101, 110, 119, 130, 136, 142, 143, 163, 165, 170, 173, 177, 191, 204, 209, 217, 220, 232, 237, 239, 253, 253, 255, 266, 289, 289, 302, 312, 324, 341, 359, 367, 381, 382, 409, 415, 423, 440, 460, 461, 501, 502, 511, 516, 535, 544, 735, 741, 751, 769, 774, 786, 816, 834, 853, 886, 901, 903], "ζ = 1/2": [88, 88, 112, 112, 123, 123, 133, 133, 167, 167, 179, 179, 187, 187, 200, 200, 204, 204, 230, 230, 232, 232, 244, 244, 261, 261, 290, 290, 294, 294, 334, 334, 365, 365, 382, 382, 408, 408, 425, 425, 464, 464, 506, 506, 517, 517, 538, 538, 739, 739, 759, 759, 778, 778, 824, 824, 880, 880, 898, 898]}}, "density_of_states": {"bin_width_cm-1": 50, "percent_of_modes": [0, 4, 9, 12, 13, 10, 6, 7, 7, 5, 6, 1, 0, 0, 4, 7, 3, 4, 3]}, "mean_frequency_cm-1": 392, "mean_frequency_by_element_cm-1": {"Na": 188, "Ge": 301, "V": 291, "O": 474}, "debye_temperature_of_the_mean_frequency_K": 753, "widest_gap_cm-1": 169, "branch_groups": [{"branches": 48, "range_cm-1": [0, 560], "kinetic_energy_percent": {"O": 53, "Ge": 22, "Na": 12, "V": 12}}, {"branches": 12, "range_cm-1": [729, 924], "kinetic_energy_percent": {"O": 89, "Ge": 10}}], "zero_point_energy_meV_per_atom": 73.0, "vibrational_free_energy_meV_per_atom": {"50 K": 73, "100 K": 72, "200 K": 64, "298 K": 48, "600 K": -33, "1000 K": -195}, "vibrational_entropy_J_per_K_mol_atoms": {"50 K": 0.9, "100 K": 4.0, "200 K": 11.6, "298 K": 18.2, "600 K": 32.7, "1000 K": 44.7}, "isochoric_heat_capacity_J_per_K_mol_atoms": {"50 K": 2.3, "100 K": 7.4, "200 K": 14.5, "298 K": 18.3, "600 K": 22.7, "1000 K": 24.1}, "isochoric_specific_heat_at_298_K_J_per_g_K": 0.581, "mean_on_site_force_constant_N_per_m": {"Na": 52, "Ge": 585, "V": 301, "O": 271}, "rms_displacement_along_one_axis_at_298_K_Å": {"Na": 0.11, "Ge": 0.066, "V": 0.065, "O": 0.087}, "rms_displacement_along_one_axis_at_0_K_Å": {"Na": 0.065, "Ge": 0.035, "V": 0.038, "O": 0.057}, "rms_displacement_by_axis_at_298_K_Å": {"Na": {"a": 0.123, "b": 0.1, "c": 0.112}, "Ge": {"a": 0.063, "b": 0.069, "c": 0.067}, "V": {"a": 0.063, "b": 0.066, "c": 0.066}, "O": {"a": 0.082, "b": 0.092, "c": 0.087}}}, "structure": {"cell": {"a": 9.982, "b": 8.795, "c": 5.477, "beta": 105.53}, "sites": [["Na", "4e", 0, 0.1911, 0.25], ["Ge", "8f", 0.2119, 0.0965, 0.7672], ["V", "4e", 0, 0.5914, 0.25], ["O", "8f", 0.1069, 0.4147, 0.1357], ["O", "8f", 0.1352, 0.2704, 0.6731], ["O", "8f", 0.1403, 0.0231, 1.004]], "relaxed_in": "r²SCAN+U (U = 1 eV on V)", "starting_structure": "a measured one from the Crystallography Open Database"}, "ground_state": {"method": "r²SCAN+U", "program": "dft", "energy_above_hull_meV_per_atom": 0, "magnetic_order": "antiferromagnetic"}, "notes_on_the_results": {"notes": ["The zone's boundary is listed only where a wave doubles the cell. The softest mode there has 52% of its kinetic energy on Ge and 37% on O, and moves the atoms mostly along c. O moves furthest.", "The forces are those of its calculated antiferromagnetic order at 0 K."]}, "run_times": {"this_property": ["r²SCAN+U single point, 142 runs (spin-polarised): from 25 s (20 atoms, 96 k-points) to 2.2 min (40 atoms, 48 k-points) on 16 vCPUs (AMD EPYC), summing to 2.9 h.", "PBEsol+U single point, 4 runs (20 atoms, spin-polarised): from 14 s (30 k-points, light settings) to 28 s (48 k-points) on 4 vCPUs (AMD EPYC), summing to 85 s.", "PBEsol+U single point (20 atoms, 180 k-points, spin-polarised): 24 s on 16 vCPUs (AMD EPYC).", "PBEsol+U search for the lowest filling of the orbitals, 2 runs (20 atoms, 12 k-points, spin-polarised, light settings): 15 to 55 s each on 4 vCPUs (AMD EPYC).", "PBEsol+U relaxation (20 atoms, 48 k-points, spin-polarised, 7 steps): 23 s on 16 vCPUs (AMD EPYC).", "PBEsol+U single point with band energies, 2 runs (20 atoms, 180 k-points, spin-polarised): 22 s (bands at 5 k-points) and 32 s (bands at 87 k-points) on 16 vCPUs (AMD EPYC).", "PBEsol+U DFPT permittivity and Born charges with their ground state (20 atoms, 60 k-points, further k-points of its own for the field's response, spin-polarised): 69 s on 16 vCPUs (AMD EPYC).", "phonopy, phonon spectrum and thermal properties from given force constants (20 atoms): 6 s on 4 vCPUs (AMD EPYC).", "phonopy, phonon density of states from given force constants (20 atoms): 3 s on 4 vCPUs (AMD EPYC).", "phonopy, phonon dispersion from given force constants (20 atoms): 2 s on 4 vCPUs (AMD EPYC).", "Together these used 48 vCPU-hours."]}}